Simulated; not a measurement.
{"formula": "CsBr", "space_group": "Pm-3m", "property": "the elastic constants, and the bulk, shear and Young's moduli, in a hybrid", "method": {"name": "small strains in a hybrid, starting from the crystal as relaxed in PBE0", "program": "dft", "run_in": "PBE0", "as_run": ["The DFT code strained the relaxed crystal in PBE0. Its stresses are corrected for a coarse k-mesh by runs of r²SCAN."], "in_general": "The crystal is strained slightly along each independent direction, in the hybrid that relaxed it and its own magnetic order. Each cell's atoms are relaxed on a coarse k-mesh, and r²SCAN's change of stress on a fine one corrects for that, except in a magnetic or correlated insulator, or where a strain nearly closes r²SCAN's gap. The moduli are Hill's means at 0 K. The DFT code relaxes the crystal and each strained cell's atoms, and gives the stresses. Our own scripts combine them and fit the constants."}, "notes": ["The DFT code strained the relaxed crystal in PBE0. Its stresses are corrected for a coarse k-mesh by runs of r²SCAN."], "values": {"bulk_modulus_in_GPa": 13, "shear_modulus_in_GPa": 8, "Young's_modulus_in_GPa": 19}, "structure": {"cell": {"a": 4.351}, "sites": [["Cs", "1a", 0, 0, 0], ["Br", "1b", 0.5, 0.5, 0.5]], "relaxed_in": "PBE0", "starting_structure": "a measured one from the Crystallography Open Database"}, "notes_on_the_results": {"notes": ["Elastic constants in GPa (atoms relaxed under strains of about 1%): C₁₁ = 28.5, C₁₂ = 5.7, C₄₄ = 5.7.", "A polycrystal, by Hill's mean: bulk modulus 13.3 GPa, shear modulus 7.6 GPa, Young's modulus 19.1 GPa, Poisson's ratio 0.26.", "Held at the hybrid's lattice and not its own, and with its atoms relaxed, r²SCAN gives a bulk modulus of 14.0 GPa and a shear modulus of 8.5 GPa."]}, "run_times": {"this_calculation": ["r²SCAN relaxation in a fixed cell for the elastic constants, 3 runs (2 atoms, 256 k-points, 1 step): 2 to 3 s each on 4 vCPUs (AMD EPYC), summing to 8 s.", "PBE0 relaxation in a fixed cell for the elastic constants, 2 runs (2 atoms, 32 k-points, 1 step): 4 s each on 16 vCPUs (AMD EPYC).", "r²SCAN single point for the elastic constants, 4 runs (2 atoms): from 1 s (32 k-points) to 2 s (256 k-points) on 4 vCPUs (AMD EPYC), summing to 6 s.", "Together these used 3.1 vCPU-minutes."]}}